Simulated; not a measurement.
{"formula": "HfOS", "space_group": "P2_13", "property": "self-trapping of a carrier as a small polaron", "of": {"carrier": "electron"}, "method": {"name": "r²SCAN supercell at one k-point, searched from several distortions in PBEsol, with the carrier's self-interaction avoided by taking its energy from an orbital of the distorted, neutral cell and its forces from a run with a twentieth of it", "program": "VASP 6.6.1, with our DFT code for the permittivities", "known_error": "In 34 cases in oxides and halides, of which only three were free holes, it agreed with measurement on whether a carrier traps itself."}, "notes": ["A starting distortion around a single atom was calculated for Hf, and for no other element.", "The values leave out spin–orbit coupling.", "The remaining notes are on the crystal's structure and ground state.", "The gap in r²SCAN is typically 20 to 30% too narrow, by our tests.", "With spin–orbit coupling a gap in r²SCAN is usually too narrow, so it needn't be nearer the real one than the gap without."], "caution": "The crystal's structure or ground state is in some doubt; see the notes after the results.", "structure": {"cell": {"a": 5.681}, "sites": [["Hf", "4a", 0.32, 0.32, 0.32], ["O", "4a", 0.9048, 0.9048, 0.9048], ["S", "4a", 0.5812, 0.5812, 0.5812]], "relaxed_in": "r²SCAN", "starting_structure": "a calculated one from the Materials Project"}, "values": {"trapping_energy_eV": 0.0}, "ground_state": {"method": "r²SCAN", "program": "our DFT code", "energy_above_hull_meV_per_atom": 0, "magnetic_order": "none"}, "notes_on_the_results": {"notes": ["The supercell has 48 atoms, and its images lie 9.8 Å apart. In that cell, at one mean-value k-point, away from Γ, VASP relaxed two starting distortions with PBEsol, in which none bound the electron, and then the likeliest of them with r²SCAN. In r²SCAN, at that k-point, the undistorted cell's lowest empty orbital is 90% on Hf and 6% on O, counting only what lies within spheres about the atoms, which would miss much of it if it is s-like.", "No self-trapped electron was found. From the likeliest starting structure it spread too far to count as localised in both functionals, even when the forces that it exerts on the atoms were artificially increased. So the trapping energy is given as 0. A large polaron, wider than the cell, isn't ruled out.", "The remaining notes are on the crystal's structure and ground state.", "Learned potentials relaxed some other structures of this formula and put them higher, and DFT didn't calculate them, so one may still be lower."]}, "run_times": {"this_property": ["Our DFT code, r²SCAN single point (12 atoms, 54 k-points): 14 s on 4 vCPUs (Intel Xeon).", "Our DFT code, r²SCAN DFPT Γ-point phonons, permittivity and Born charges with their ground state (12 atoms, 54 k-points, further k-points of its own for the field's response): 19 s on 16 vCPUs (AMD EPYC).", "pydefect, finite-size charge corrections: 3 s on 4 vCPUs (AMD EPYC)."]}}